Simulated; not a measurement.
{"formula": "SrBi2Ta2O9", "space_group": "I4/mmm", "property": "band gap under pressure", "method": {"name": "r²SCAN, from cells of slightly less and more volume with the shape and atoms relaxed, at 0 K", "program": "dft", "known_error": "In our tests of r²SCAN on nine mostly stiff crystals without moments, the gap's dE/d ln V was on average 1.0 eV from the measured one and its dE/dP 7 meV per GPa, though a soft crystal's error per GPa can be many times that."}, "notes": ["The slopes leave out spin–orbit coupling, which can change them.", "The remaining notes are on the crystal's structure and ground state.", "A real form can lie above another if it is made at high pressure or temperature. DFT can also misrank two forms, as r²SCAN puts rutile above anatase, and hcp Co above bcc.", "With spin–orbit coupling a gap in r²SCAN is usually too narrow, so it needn't be nearer the real one than the gap without."], "caution": "Some of these results are doubtful; see the notes after them.", "values": {"gap_slope_with_pressure_meV_per_GPa": null, "gap_slope_with_log_volume_eV": null, "least_direct_gap_slope_with_log_volume_eV": null, "hydrostatic_bulk_modulus_GPa": 128}, "structure": {"cell": {"a": 3.905, "c": 24.673}, "sites": [["Sr", "2a", 0, 0, 0], ["Bi", "4e", 0, 0, 0.2005], ["Ta", "4e", 0, 0, 0.4138], ["O", "2b", 0, 0, 0.5], ["O", "4d", 0, 0.5, 0.25], ["O", "4e", 0, 0, 0.3377], ["O", "8g", 0, 0.5, 0.0774]], "relaxed_in": "r²SCAN", "starting_structure": "a calculated one from the Materials Project"}, "ground_state": {"method": "r²SCAN", "program": "dft", "energy_above_hull_meV_per_atom": 21, "band_gap_eV": 2.7, "band_gap_with_spin_orbit_eV": 2.27, "magnetic_order": "none"}, "notes_on_the_results": {"notes": ["With 2% less and more volume (steps of 0.02 in ln V), and the shape and atoms relaxed, the pressure changes by +2.67 and −2.45 GPa, which is a bulk modulus of 128 GPa. Each 1% of volume changes a by 0.17% and c by 0.65%.", "The r²SCAN gap changes by +25 meV when squeezed and by −195 meV when stretched. Those make no single slope. The squeezed side alone gives a dE/d ln V of −1.25 eV and the stretched side −9.75, and neither counts as a result.", "The least direct gap changes by −11 meV when squeezed and by −193 meV when stretched. Those make no single slope. The squeezed side alone gives a dE/d ln V of 0.54 eV and the stretched side −9.63, and neither counts as a result.", "Its elastic constants didn't settle whether the structure is mechanically stable, and these results are for it with its symmetry kept.", "The remaining notes are on the crystal's structure and ground state.", "The crystal lies 21 meV per atom above another structure of this formula, a measured one (COD 1525918) in space group Cmc2_1.", "Without spin–orbit coupling, a wide gap in r²SCAN of an oxide of Bi is typically within about 10% of the measured edge of absorption."]}, "run_times": {"this_property": ["r²SCAN relaxation in a fixed cell, 5 runs (14 atoms, 200 k-points): from 5 s (1 step) to 13 s (6 steps) on 16 vCPUs (AMD EPYC), summing to 46 s.", "r²SCAN single point with band energies, 3 runs (14 atoms, 49 k-points, bands at 29 k-points): 9 s each on 4 vCPUs (AMD EPYC), summing to 27 s.", "Together these used 14 vCPU-minutes."]}}